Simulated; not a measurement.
{"fragment": "SiH3I", "formula": "SiH3I", "face": "Mo₃Si(110)", "about": "Part of a network of reactions for the thermal atomic layer deposition of Mo3Si on itself. The slab was cut from the crystal at rev-vdW-DF2's lattice (a = 4.891 Å), and is 6.7 Å thick, with its lowest 44% of atoms held and Si outermost. In rev-vdW-DF2 it had the lowest surface energy of 15 endings of 5 low-index faces that aren't polar, each in its smallest cell, at chemical potentials midway between those of the film's equilibria with its two neighbouring solids. In rev-vdW-DF2's tests of this slab with Cl, CO and an adatom, a finer k-mesh than the energies' moved an energy of adsorption by up to 0.008 eV (0.5%), a wider cell (where the site was the same) by 0.005 eV (0.3%), and more held layers by 0.05 eV (3.1%), where the percentages are of those energies' mean size.", "method": "Plane-wave PAW DFT. rev-vdW-DF2 made the structures and vibrations, from starts that learned potentials proposed, and r²SCAN+rVV10, optB88-vdW and RPBE are single points on those structures. optB88-vdW is close kin to rev-vdW-DF2, so their agreement shows little, and RPBE has no dispersion, so it binds large fragments too weakly. A star marks what is adsorbed. Each fragment is alone in its cell on a clean face, where a film that grows is crowded and rough. Energies are electronic, with no zero-point energy unless they say so. The slab is Mo48Si24, with its lowest 32 atoms held, in a cell of 1.35 nm² by 22.5 Å, with a dipole correction. Its k-mesh is 2×2 shifted for structures and 3×3 shifted for energies, which are extrapolated from a Gaussian smearing of 0.2 eV. Each energy had a search for lower electronic states. rev-vdW-DF2's also tested for a magnet, and the other methods have spin only where it found one. Free molecules and solids were relaxed in rev-vdW-DF2 too, in cells and meshes of their own, and each method has one cutoff for them and the slab. Atoms count as bonded within 1.22 times the sum of their covalent radii plus 0.1 Å, and hollows of different stacking aren't told apart. Wavenumbers are with the slab held still, so by the reduced mass the stretch of a bond to one of its atoms is too low, by up to about half where that atom is much the lighter.", "search": "The learned potential PET-MAD relaxed 40 starts, which were made by bringing the free molecule down onto the face, and as that could put its centre on the slab, 24 more that were docked. It then tried 16 changes to the lowest. Another learned potential relaxed 96 more starts. DFT relaxed 3 of the proposed structures.", "known_errors": ["Against 9 binding energies of H, O and small molecules on Ru, Rh and Ir, derived from measurements, the mean absolute error was 0.33 eV (29% of the mean size) in rev-vdW-DF2, 0.49 (43%) in r²SCAN+rVV10, 0.33 (29%) in optB88-vdW and 0.29 (25%) in RPBE. In rev-vdW-DF2, all of them were too strong. RPBE's error is mostly that of NH₃ and two alkanes, which it binds too weakly or not at all. In rev-vdW-DF2, 7 differences between them of over 0.2 eV (0.61 on average) were 25% off, and 100% had the right sign. So rev-vdW-DF2 missed our pass mark (0.2 eV and 25%, with differences under 50% off and 85% right in sign). Trends between faces are barely tested. No measured case had a halogen, a precursor or a large ligand, or was on Mo or a compound.", "A random 75 early fragments were searched again, about three times as hard and from another seed. In rev-vdW-DF2 that found a state over 0.1 eV lower (3% of a mean formation energy) in 6 of them, by at most 0.8 eV. The larger ones among them had had about 50 to 65 starts on PET-MAD, where later ones have 112."], "first_starts_that_became_something_else_on_PET-MAD": {"SiH2I* + H*": 5, "SiH2* + H* + I*": 2}, "adsorption_energy_eV": {"reaction": "SiH3I(g) → SiH3I*", "rev-vdW-DF2": -1.72, "r²SCAN+rVV10": -1.84, "optB88-vdW": -1.58, "RPBE": -0.94, "range": "0.90 eV, 59% of their mean size (0.26 eV without RPBE)", "signs": "agree"}, "formation_energy_eV": {"reaction": "SiH4(g) + HI(g) → SiH3I* + H2(g)", "rev-vdW-DF2": -2.38, "r²SCAN+rVV10": -2.53, "optB88-vdW": -2.25, "RPBE": -1.56, "range": "0.97 eV, 44% of their mean size (0.28 eV without RPBE)", "signs": "agree"}, "desorption": {"about": "Whole, by detailed balance with an ideal gas, assuming that every collision sticks with no barrier, on 15 sites a nm². It may react sooner. The adsorbate's atoms vibrate harmonically on a rigid slab, with imaginary modes and those under 50 cm⁻¹ raised to that, which understates the entropy of what is loosely bound.", "°C": [200, 300, 400], "rev-vdW-DF2_zero_point_change_on_adsorbing_eV": 0.0, "free_energy_of_adsorption_at_10_Pa_eV": {"rev-vdW-DF2": [-0.44, -0.18, 0.08], "r²SCAN+rVV10": [-0.56, -0.3, -0.04], "optB88-vdW": [-0.3, -0.04, 0.22], "RPBE": [0.34, 0.6, 0.86]}, "log10_rate_constant_per_s": {"rev-vdW-DF2": [-0.9, 2.2, 4.3], "r²SCAN+rVV10": [-2.2, 1.2, 3.5], "optB88-vdW": [0.6, 3.4, 5.4], "RPBE": [7.4, 9.0, 10.2], "range": [9.6, 7.8, 6.7], "range_without_RPBE": [2.8, 2.2, 1.9]}}, "in_rev-vdW-DF2": {"bonded": "Si to 2 Mo and 2 Si; H to 1 Mo (×2); I to 1 Si", "bonds_to_the_slab_Å": {"Si1–Mo(s)": [2.58, 2.58], "Si1–Si(s)": [2.67, 2.73], "H2–Mo(s)": [1.82], "H3–Mo(s)": [1.83], "I5–Si(s)": [3.07]}, "own_bonds_Å": {"Si1–H2": 1.71, "Si1–H3": 1.7, "Si1–H4": 1.49, "Si1–I5": 2.62}, "bader_charge_e": -0.43, "bader_charges_e": {"Si1": 1.62, "H2": -0.5, "H3": -0.51, "H4": -0.62, "I5": -0.43}, "work_function_eV": {"clean": 4.7, "with_it": 4.8}, "d_band_centre_of_the_bonded_atoms_when_clean_eV": -0.28, "largest_move_of_a_slab_atom_Å": 0.15, "wavenumbers_cm-1": "30 33 80 191 232 310 541 601 683 694 1076 1133 1496 1529 2141", "structure_Å": "Si1 0.00 0.00 1.62; H2 -0.50 1.62 1.37; H3 0.57 -1.59 1.38; H4 -0.95 -0.25 2.74; I5 2.11 0.64 3.03; Mo(s) 0.45 -1.49 -0.44; Mo(s) -0.36 1.50 -0.45; Si(s) -1.99 -0.66 -0.03; Si(s) 2.07 0.67 -0.04"}, "doubts": ["Some of these results are doubtful; see the notes after them."], "notes_on_the_results": {"doubts": ["In DFT 2 of its 3 starts didn't stay whole, and the lowest of those became SiH3* + I*, so this minimum may be a high and short-lived one, whose energy is no guide to how strongly the face binds it."]}, "run_times": ["a search for a fragment's poses with the learned potential PET-MAD (77 atoms): 381 s on 16 vCPUs (AMD EPYC).", "relaxations with a learned potential, and not DFT (77 atoms): 11 s on one shared H100.", "rev-vdW-DF2 relaxation of a slab, 4 runs (72 to 77 atoms): 31 to 121 s each on 16 vCPUs (AMD EPYC).", "rev-vdW-DF2 single point on a slab, with a search for lower electronic states, 3 runs (72 to 77 atoms): 19 to 373 s each on 16 vCPUs (AMD EPYC).", "r²SCAN+rVV10 single point on a slab, with a search for lower electronic states, 2 runs (72 to 77 atoms): 95 to 185 s each on 16 vCPUs (AMD EPYC).", "optB88-vdW single point on a slab, with a search for lower electronic states, 2 runs (72 to 77 atoms): 30 to 64 s each on 16 vCPUs (AMD EPYC).", "RPBE single point on a slab, with a search for lower electronic states, 2 runs (72 to 77 atoms): 39 to 61 s each on 16 vCPUs (AMD EPYC).", "rev-vdW-DF2 force constants of an adsorbate by finite differences in the DFT code (77 atoms): 431 s on 16 vCPUs (AMD EPYC)."]}